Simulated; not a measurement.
{"formula": "Na2Sc2Bi2O", "space_group": "I4/mmm", "property": "orbital make-up of the electronic states", "method": {"name": "r²SCAN, with Löwdin's projections of the states", "program": "our DFT code", "known_error": "In our tests on 61 crystals, our DFT code and VASP agreed within 0.05 eV on a centre and 1 point on a share nine times in ten, but another choice of orbitals often changes a share by 10 to 60% of itself, and typically moves a centre by 0.1 eV, or by 0.3 for an early metal's d and 0.7 for a metal's p."}, "notes": ["Our DFT code projects the states on free atoms' orbitals, made orthogonal by Löwdin's method, and our own script averages over energy, so counts and shares are approximate.", "A shell's centre is the mean energy of the middle 80% of its filled states, over all its element's atoms, and its marks are the means around their 10% and 90% points. Its count includes its share of the bonds, so a formally empty shell has one too.", "What a shell has below the lowest energy that is counted, as in the 2s bands of N, O and F, is left out, so its count can be short.", "Energies are from the Fermi level, and states are counted down to −12 eV, or −17 for Bi 6s. A shell may have gaps between its marks, so its centre is a mean and needn't be a level. Weight in a distant band can pull a mark far out, and the centre too.", "Densities of states are of both spins, and are converged to about 5%, except beside narrow peaks and in dips. Those at the Fermi level are averaged over about 0.1 eV, so beside a steep edge they take in its tail.", "The rest of the states lies in shells that aren't named, such as most elements' outer s, or in no orbital, as between the atoms. Most metals' empty p shells aren't projected on, so their neighbours' counts and shares take in part of that weight.", "The d shell of Sc is wide enough to take in part of the neighbours' states, so its weight in the filled states and at the Fermi level can be too high.", "These states are calculated without spin–orbit coupling, which would split Bi 6p."], "caution": "The crystal's structure or ground state is in some doubt; see the notes after the results.", "values": {"filled_shells": {"Sc 3d": {"electrons_per_atom": 1.6, "centre_eV": -2.56, "lower_mark_eV": -6.6, "upper_mark_eV": -0.7}, "Bi 6s": {"electrons_per_atom": 1.7, "centre_eV": -10.48, "lower_mark_eV": -10.8, "upper_mark_eV": -8.9}, "Bi 6p": {"electrons_per_atom": 4.2, "centre_eV": -1.81, "lower_mark_eV": -3.2, "upper_mark_eV": -0.7}, "O 2p": {"electrons_per_atom": 5.0, "centre_eV": -5.02, "lower_mark_eV": -5.8, "upper_mark_eV": -3.9}}, "states_at_the_fermi_level_per_eV_per_atom": 0.05, "mean_states_per_eV_per_atom_in_ranges_from_the_fermi_level": {"−1.5 to 0 eV": 0.45, "−0.3 to 0 eV": 0.06, "0 to 0.3 eV": 0.081, "0 to 1.5 eV": 0.31}, "shares_at_the_fermi_level_percent": {"Bi 6p": 58, "Sc 3d": 36, "O 2p": 3, "the rest": 3}, "states_at_the_fermi_level_per_eV_per_atom_of_its_element": {"Sc 3d": 0.063, "Bi 6s": 0.001, "Bi 6p": 0.1, "O 2p": 0.01}}, "structure": {"cell": {"a": 4.431, "c": 16.661}, "sites": [["Na", "4e", 0, 0, 0.1759], ["Sc", "4c", 0, 0.5, 0], ["Bi", "4e", 0, 0, 0.373], ["O", "2a", 0, 0, 0]], "relaxed_in": "r²SCAN", "starting_structure": "a calculated one from the Alexandria database"}, "ground_state": {"method": "r²SCAN", "program": "our DFT code", "energy_above_hull_meV_per_atom": 24, "magnetic_order": "none"}, "notes_on_the_results": {"notes": ["Within 1.5 eV of the Fermi level the density of states, per eV and atom and averaged over about 0.1 eV, is highest (0.68) at −1.40 eV. Within 1.5 eV of the Fermi level it is lowest (0.032) at −0.05 eV.", "The remaining notes are on the crystal's structure and ground state.", "The ground state's bands, in r²SCAN, touch or overlap only slightly, and that functional can close a real gap.", "Spin–orbit coupling takes the ground state's density of states at the Fermi level from 0.05 to 0.08 per eV per atom."]}, "run_times": {"this_property": ["Our DFT code, r²SCAN single point with density of states (7 atoms, 8×8×8 k-mesh, 15×15×15 k-mesh for the density of states): 21 s on 16 vCPUs (Intel Xeon)."]}}